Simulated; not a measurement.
{"formula": "Mg2GaSbO6", "space_group": "R3", "property": "Mössbauer parameters", "of": {"nucleus": "121Sb"}, "method": {"name": "r²SCAN", "program": "dft", "known_error": "In our tests its isomer shifts missed 16 measured ones by 0.5 mm/s on average, and its quadrupole couplings missed 83 measured ones of various elements, three of them Sb's, by 10% in the median."}, "notes": ["The parameters are for atoms at rest. Velocities are for the γ ray of 37.13 keV. The coupling is eQVzz, for the ground level's tabulated quadrupole moment Q of −543 mb (Stone, IAEA, INDC(NDS)-0833, 2021).", "The isomer shift is against InSb, from the density at the nucleus by a straight line that is fitted to the measured shifts of 16 sites. In our tests that line put InSb itself at +0.47 mm/s, and not at zero. How well it ranks similar crystals hasn't been tested.", "Spin–orbit coupling is left out, which can move the gradients at and beside Sb. In our tests it moved some heavy elements' by next to nothing, and Bi's in Bi₂Se₃ by over half.", "The remaining notes are on the crystal's structure and ground state.", "The gap in r²SCAN is typically 20 to 30% too narrow, by our tests."], "values": {"sites": {"Sb": {"isomer_shift_mm_per_s": 7.94, "quadrupole_coupling_mm_per_s": -0.66, "Vzz_1e21_V_per_m2": 1.51, "asymmetry": 0, "Vzz_axis": "along c"}}}, "structure": {"cell": {"a": 5.124, "c": 13.675}, "sites": [["Mg", "3a", 0, 0, 0], ["Mg", "3a", 0, 0, 0.497], ["Ga", "3a", 0, 0, 0.2114], ["Sb", "3a", 0, 0, 0.7055], ["O", "9b", 0.0425, 0.6858, 0.2749], ["O", "9b", 0.0426, 0.3545, 0.7745]], "relaxed_in": "r²SCAN", "starting_structure": "a calculated one, made by putting other elements into a structure from the Materials Project or the Crystallography Open Database and relaxing it with the learned potential PET-OMat"}, "ground_state": {"method": "r²SCAN", "program": "dft", "energy_above_hull_meV_per_atom": 28, "magnetic_order": "none"}, "notes_on_the_results": {"notes": ["By Löwdin's projections, Sb's valence shell holds 1.00 s and 1.83 p electrons, of which the p orbital along the axis of Vzz holds 0.61 electrons, and the two across it 0.61 each on average. These counts move charge from anions to cations, so they compare only between sites with like neighbours, and to about 0.03 electron. In our tests an imbalance of under 0.2 electron followed the gradient poorly. In a few test crystals an s electron was worth about −19 mm/s of shift, and a p electron +1."]}, "run_times": {"this_property": ["r²SCAN single point with electric field gradients (10 atoms, 432 k-points): 14 s on 4 vCPUs (AMD EPYC).", "r²SCAN single point (10 atoms, 432 k-points): 19 s on 4 vCPUs (AMD EPYC).", "Together these used 2.2 vCPU-minutes."]}}